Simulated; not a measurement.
{"material": "amorphous SiO₂/largely crystalline HfO₂ with an oxide layer of Po, at 3.6×10¹⁴ cations/cm²", "family": "thinner and thicker dipole layers between amorphous silica and largely crystalline hafnia", "design": {"dopant": "Po", "codopant": null, "share": 50, "cations": 4}, "added_cations_1e14_per_cm2": {"Po": 3.63}, "method": "Learned potentials made this structure. NEP89 quenched the two films, and PET-MAD relaxed them, and then, with every mass set to 25 u, melted the middle of the stack at 5000 K, held it at 3200 K for 4.5 ps, cooled it to 1400 K in 9 ps and then to 100 K, and relaxed it. r²SCAN at 500 eV (PAW, Γ point, dipole correction) then relaxed it for up to 12 steps, towards 0.12 eV/Å. Atoms tagged 0 stayed where the potentials put them, and those tagged 2 moved as one body. The undoped stacks' and crystalline oxides' values were calculated beforehand in the DFT code, with the same PAW files. A threshold shift is the vacuum step of a blank, which is the same stack with a layer of HfO₂, less this stack's. The blank's layer has as many cations as this one. What HSE06 adds to the blank is taken from a blank with eight. No cell was tested for whether bonds still join the silica to the hafnia.", "check_against_measurements": "At this dose the method failed its check. With La, Al and Y, mean shifts from the blank were 0.165 V off, where predicting no shift gives 0.166, though the three came out in the measured order. From the stack with no layer, which wasn't the check's zero, they were 0.05 V off. The measured values were interpolated or scaled from other doses, and the other elements and quantities are unchecked at this one. No measured shift was compared for Po.", "limits": "There is no silicon channel, gate metal or fixed charge, and the layer was put at the interface by hand. The potentials have no explicit long-range electrostatics. PET-MAD's energies favour large dipoles more than r²SCAN's do, so it probably exaggerates differences between layers. The slab's free faces can set its gap. The melt's height is fixed by an assumed volume for each oxide, which the added thickness mostly repeats.", "note": "This is one small glass. Its step scatters from glass to glass by 0.6 to 1.2 V, depending on the layer, so only the mean of many is a prediction. A state's shares are as the DFT code divides it among the atoms, and another division would give other shares.", "zero_of_the_shifts": "The blank only adds HfO₂ to HfO₂, which should shift nothing, yet its vacuum step lies 0.21 ± 0.05 V from that of the stack with no layer, for an unknown cause. So the zero of these shifts is unsure by about that much, and those from the blank were mostly more negative than the measured ones.", "threshold_shift_of_all_cells_V": {"mean": -0.795, "standard_error": 0.072, "cells": 125, "mean_from_the_stack_with_no_layer": -0.567}, "r2SCAN": {"vacuum_step_hafnia_less_silica_eV": -0.975, "slab_gap_eV": 2.552, "highest_filled_state_shares": {"Si": 0.0, "O": 0.96, "Hf": 0.04, "Po": 0.0}, "lowest_empty_state_shares": {"Si": 0.0, "O": 0.45, "Hf": 0.04, "Po": 0.51}, "threshold_shift_V": -0.998, "largest_force_left_eV_per_angstrom": 0.148, "dopants": {"Po": {"effective_coordination_number": 3.8, "oxygen_bond_angstrom": 2.105, "share_of_its_oxygens_on_Si": 0.2, "share_of_its_oxygens_on_Hf": 0.8}}, "Si_O_Si_bridges": 45, "oxygens_on_one_Si": 6, "O_O_bonds": 0}, "structure_from_the_learned_potentials": {"cell_angstrom": [10.5, 10.5, 28.0], "elements": "Si O O O O O Si Si Si O O Si O O O O Si O Si O O Si Si O O O Si O O Si O O Si Si O Si O Si O O Si Si Si O O O O O Si O O O O O O O O O Si O O O Si O Si O Si O O O Si O Hf Hf Hf O O O O O O O O O O O O Hf Hf Hf O O Hf Hf Hf O Hf Hf O Hf Hf O O O O O Hf O O O Hf Hf O Hf O O O Hf O Hf O O O O O O O O Hf O O O O O O Hf Hf Hf O Hf O O O O O Po O Po O O O O O Po O Po", "tags": "111000101110100101011000000101000111100011001001010100101011011010010101222211222112211111121122212121211122111121112212211112222212212122211122111111111111", "positions_angstrom": [[10.01, 6.608, 10.553], [9.063, 5.573, 9.733], [4.184, 10.225, 9.69], [1.648, 9.165, 5.503], [3.771, 7.743, 5.125], [7.476, 1.032, 5.766], [0.439, 9.339, 10.827], [8.667, 5.42, 8.179], [6.354, 5.088, 11.737], [7.911, 1.456, 16.928], [4.923, 4.826, 12.425], [5.131, 8.196, 5.912], [6.319, 6.577, 11.083], [7.151, 5.95, 8.059], [3.136, 3.356, 7.068], [4.722, 8.715, 11.76], [9.757, 3.975, 6.157], [6.574, 3.896, 10.602], [4.71, 3.02, 7.04], [4.334, 2.632, 11.069], [1.95, 4.231, 9.282], [0.182, 9.459, 6.119], [2.316, 7.725, 5.821], [6.136, 0.165, 7.788], [9.752, 8.157, 5.782], [8.655, 4.036, 7.345], [6.038, 0.501, 6.228], [2.051, 9.347, 11.109], [9.465, 2.635, 5.351], [1.313, 4.383, 10.786], [4.958, 1.707, 6.102], [1.26, 6.576, 5.402], [10.224, 6.617, 5.967], [3.574, 9.029, 10.629], [0.083, 3.409, 11.057], [5.62, 2.648, 10.104], [7.616, 4.433, 18.175], [5.891, 5.716, 7.07], [1.317, 1.88, 8.37], [0.708, 3.971, 6.874], [5.792, 10.384, 9.338], [3.856, 3.615, 12.269], [0.189, 0.71, 8.528], [9.818, 6.382, 7.538], [5.996, 1.975, 15.26], [0.458, 9.828, 7.695], [9.933, 0.17, 5.403], [6.354, 1.192, 10.157], [9.016, 1.282, 6.119], [7.895, 0.664, 12.918], [6.062, 6.858, 5.896], [0.028, 0.254, 10.081], [9.345, 1.273, 7.74], [4.539, 5.926, 7.962], [3.535, 7.643, 9.774], [2.402, 7.455, 7.431], [9.222, 6.879, 11.926], [9.585, 5.311, 5.228], [8.869, 8.263, 12.682], [2.441, 4.247, 11.91], [4.741, 8.423, 7.483], [6.997, 4.334, 15.516], [6.211, 8.193, 11.265], [5.104, 2.772, 8.585], [8.039, 4.373, 14.312], [5.697, 9.625, 5.406], [1.774, 3.389, 7.939], [0.926, 5.95, 10.858], [5.662, 4.224, 6.47], [0.494, 1.322, 13.225], [3.788, 7.325, 8.238], [6.482, 8.999, 9.859], [4.38, 4.534, 22.435], [7.88, 9.787, 22.453], [6.13, 1.87, 21.338], [7.88, 0.755, 21.061], [1.102, 8.484, 14.967], [3.798, 7.732, 14.352], [6.131, 8.492, 22.823], [4.381, 3.281, 20.85], [7.883, 8.536, 20.868], [1.142, 1.224, 16.352], [3.708, 2.811, 13.615], [6.128, 5.681, 22.868], [6.126, 0.436, 22.874], [10.076, 9.81, 18.19], [6.313, 1.725, 19.06], [0.84, 8.249, 18.74], [4.418, 8.02, 18.689], [4.016, 1.983, 15.348], [6.12, 7.013, 19.099], [4.38, 0.754, 21.053], [0.824, 10.488, 14.744], [0.941, 0.912, 18.296], [4.379, 9.788, 22.45], [0.879, 0.755, 21.054], [0.88, 4.536, 22.441], [6.679, 3.112, 17.074], [4.382, 8.534, 20.867], [7.601, 0.636, 14.842], [7.878, 4.534, 22.439], [8.693, 2.87, 14.036], [2.63, 0.438, 22.871], [5.352, 9.729, 18.767], [3.115, 0.275, 14.505], [2.738, 3.489, 16.028], [2.631, 7.124, 21.348], [9.626, 3.242, 22.814], [1.286, 5.661, 14.977], [6.355, 9.651, 15.037], [4.442, 0.965, 18.591], [9.97, 7.038, 15.55], [9.633, 8.494, 22.824], [7.95, 6.298, 18.552], [0.913, 7.2, 17.08], [10.081, 9.319, 12.222], [7.88, 6.01, 21.055], [9.629, 1.873, 21.342], [9.584, 1.609, 19.164], [9.631, 7.125, 21.349], [2.632, 5.683, 22.868], [8.5, 7.043, 16.856], [9.667, 7.095, 19.285], [3.799, 8.379, 16.823], [2.621, 1.876, 19.092], [2.631, 3.242, 22.806], [0.875, 3.282, 20.857], [9.631, 0.437, 22.875], [2.63, 1.871, 21.337], [7.879, 3.282, 20.853], [9.373, 5.165, 14.862], [9.63, 5.682, 22.869], [0.881, 6.007, 21.054], [2.138, 9.863, 18.573], [0.88, 8.533, 20.867], [2.58, 7.064, 15.701], [0.88, 9.789, 22.449], [6.13, 7.125, 21.347], [6.128, 3.24, 22.808], [4.437, 9.398, 15.191], [3.617, 5.853, 17.056], [4.656, 2.96, 17.458], [4.381, 6.007, 21.05], [2.63, 8.495, 22.821], [2.617, 7.262, 19.269], [2.876, 4.24, 18.001], [10.389, 8.089, 9.949], [8.093, 0.283, 18.644], [8.928, 8.023, 14.239], [7.36, 8.655, 12.277], [4.27, 0.468, 16.722], [9.451, 0.004, 15.217], [7.486, 4.938, 12.896], [9.368, 1.939, 12.197], [0.716, 4.081, 17.415], [0.702, 3.743, 15.406]]}, "structure_after_r2SCAN": {"cell_angstrom": [10.5, 10.5, 28.0], "elements": "Si O O O O O Si Si Si O O Si O O O O Si O Si O O Si Si O O O Si O O Si O O Si Si O Si O Si O O Si Si Si O O O O O Si O O O O O O O O O Si O O O Si O Si O Si O O O Si O Hf Hf Hf O O O O O O O O O O O O Hf Hf Hf O O Hf Hf Hf O Hf Hf O Hf Hf O O O O O Hf O O O Hf Hf O Hf O O O Hf O Hf O O O O O O O O Hf O O O O O O Hf Hf Hf O Hf O O O O O Po O Po O O O O O Po O Po", "tags": "111000101110100101011000000101000111100011001001010100101011011010010101222211222112211111121122212121211122111121112212211112222212212122211122111111111111", "positions_angstrom": [[10.019, 6.558, 10.609], [9.081, 5.557, 9.735], [4.19, 10.227, 9.692], [1.648, 9.165, 5.503], [3.771, 7.743, 5.125], [7.476, 1.032, 5.766], [0.45, 9.317, 10.816], [8.667, 5.42, 8.179], [6.291, 5.127, 11.739], [7.929, 1.53, 17.139], [4.798, 4.899, 12.297], [5.131, 8.196, 5.912], [6.328, 6.61, 11.079], [7.151, 5.95, 8.059], [3.136, 3.356, 7.068], [4.719, 8.719, 11.76], [9.757, 3.975, 6.157], [6.559, 3.911, 10.635], [4.71, 3.02, 7.04], [4.352, 2.599, 11.103], [1.886, 4.191, 9.326], [0.182, 9.459, 6.119], [2.316, 7.725, 5.821], [6.136, 0.165, 7.788], [9.752, 8.157, 5.782], [8.655, 4.036, 7.345], [6.038, 0.501, 6.228], [2.056, 9.354, 11.12], [9.465, 2.635, 5.351], [1.238, 4.241, 10.841], [4.958, 1.707, 6.102], [1.26, 6.576, 5.402], [10.224, 6.617, 5.967], [3.576, 9.03, 10.631], [-0.003, 3.265, 11.082], [5.622, 2.656, 10.113], [7.539, 4.562, 18.278], [5.891, 5.716, 7.07], [1.317, 1.88, 8.37], [0.708, 3.971, 6.874], [5.797, 10.397, 9.338], [3.848, 3.579, 12.297], [0.189, 0.71, 8.528], [9.818, 6.382, 7.538], [6.009, 1.92, 15.468], [0.458, 9.828, 7.695], [9.933, 0.17, 5.403], [6.368, 1.203, 10.16], [9.016, 1.282, 6.119], [7.886, 0.708, 13.242], [6.062, 6.858, 5.896], [0.04, 0.22, 10.063], [9.345, 1.273, 7.74], [4.539, 5.926, 7.962], [3.529, 7.648, 9.773], [2.402, 7.455, 7.431], [9.183, 6.905, 11.938], [9.585, 5.311, 5.228], [8.851, 8.299, 12.686], [2.336, 3.993, 11.99], [4.741, 8.423, 7.483], [7.0, 4.291, 15.582], [6.211, 8.221, 11.269], [5.104, 2.772, 8.585], [8.011, 4.475, 14.36], [5.697, 9.625, 5.406], [1.774, 3.389, 7.939], [0.863, 5.807, 11.023], [5.662, 4.224, 6.47], [0.452, 1.352, 13.531], [3.788, 7.325, 8.238], [6.496, 9.019, 9.863], [4.37, 4.537, 22.65], [7.87, 9.789, 22.668], [6.119, 1.872, 21.553], [7.87, 0.757, 21.276], [1.06, 8.577, 15.145], [3.75, 7.9, 14.512], [6.121, 8.495, 23.037], [4.371, 3.284, 21.065], [7.873, 8.538, 21.083], [1.114, 1.153, 16.742], [3.907, 2.885, 13.72], [6.117, 5.684, 23.083], [6.116, 0.438, 23.089], [10.078, 9.765, 18.569], [6.338, 1.795, 19.241], [0.835, 8.167, 18.955], [4.371, 8.156, 18.942], [4.015, 2.056, 15.482], [6.071, 7.104, 19.293], [4.37, 0.756, 21.268], [0.825, 10.57, 15.078], [0.964, 0.81, 18.656], [4.369, 9.791, 22.665], [0.869, 0.758, 21.269], [0.869, 4.538, 22.656], [6.666, 3.174, 17.212], [4.372, 8.536, 21.082], [7.577, 0.551, 15.157], [7.868, 4.536, 22.654], [8.83, 3.079, 14.006], [2.62, 0.441, 23.086], [5.36, 9.84, 18.983], [3.1, 0.372, 14.728], [2.601, 3.428, 16.124], [2.621, 7.126, 21.562], [9.616, 3.245, 23.029], [1.263, 5.781, 14.984], [6.374, 9.56, 15.373], [4.444, 1.072, 18.785], [9.88, 7.213, 15.701], [9.623, 8.497, 23.039], [7.904, 6.406, 18.726], [0.873, 7.263, 17.204], [10.024, 9.368, 12.17], [7.87, 6.012, 21.27], [9.619, 1.875, 21.557], [9.582, 1.643, 19.388], [9.621, 7.128, 21.564], [2.621, 5.685, 23.083], [8.44, 7.219, 17.042], [9.666, 7.038, 19.484], [3.781, 8.391, 17.028], [2.615, 1.9, 19.324], [2.621, 3.245, 23.021], [0.865, 3.284, 21.071], [9.621, 0.44, 23.09], [2.62, 1.874, 21.552], [7.869, 3.285, 21.068], [9.284, 5.338, 14.989], [9.619, 5.685, 23.083], [0.871, 6.009, 21.269], [2.213, 9.775, 18.872], [0.87, 8.535, 21.082], [2.54, 7.155, 15.831], [0.87, 9.792, 22.664], [6.12, 7.127, 21.562], [6.118, 3.243, 23.022], [4.428, 9.474, 15.454], [3.516, 5.787, 17.038], [4.625, 3.06, 17.588], [4.371, 6.01, 21.265], [2.62, 8.497, 23.036], [2.623, 7.176, 19.455], [2.763, 4.279, 18.044], [10.476, 8.009, 9.985], [8.072, 0.381, 18.88], [8.934, 8.094, 14.248], [7.341, 8.708, 12.295], [4.223, 0.554, 16.937], [9.441, -0.051, 15.53], [7.345, 5.017, 12.982], [9.383, 1.838, 12.391], [0.63, 4.32, 17.444], [0.612, 3.944, 15.469]]}, "run_times": ["melt and quench of 2 cells with the learned potential PET-MAD, 64 runs (156 atoms): 1,996 to 5,693 s each on 4 vCPUs (AMD EPYC, Intel Xeon).", "r²SCAN relaxation, 128 runs (156 atoms): 351 to 2,498 s each on 16 vCPUs (AMD EPYC, Intel Xeon).", "HSE06 single point, 4 runs (156 atoms): 860 to 1,402 s each on 16 vCPUs (AMD EPYC, Intel Xeon)."]}